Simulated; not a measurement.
{"formula": "Tm6Cu16Al7", "space_group": "Fm-3m", "property": "relaxed structure and formation energy", "method": {"name": "r²SCAN", "program": "our DFT code", "known_error": "On compounds of trivalent lanthanides with 4f in the core in our tests, it missed measured volumes by 1.5% and five formation enthalpies by 0.1 eV per atom on average. Its competing phases and elements may have used any of our builds. Put on one zero, their energies agreed within 0.13 meV per atom in nine of ten, but about one magnetic run in fifty ended in another state."}, "notes": ["A learned potential took the relaxation's first steps, and DFT finished it. No distortion of lower symmetry was looked for, except any that an order of spins or orbitals brings, so the crystal may be unstable against one.", "The hull is built from a list of measured and predicted phases of these elements, in the same method. Most of those were relaxed by a learned potential and then loosely by DFT, which in a few left the potential's cell as it was.", "The states at the Fermi level are averaged over about 0.1 eV.", "A label such as Cu1 counts that element's sites, in the structure's order.", "Our list of phases has no other structure of this formula, so none was compared.", "Tm is calculated as trivalent, with its 4f electrons held in the core, so their moment and levels are left out. Its PAW file is pslibrary's, regenerated with an added f projector that was set by agreement with VASP.", "Holding 4f in the core leaves false steps in formation energy from one lanthanide to the next. The energy above the hull mostly cancels these steps. A frozen 4f shell overstates the lanthanides' contraction."], "values": {"formation_energy_eV_per_atom": -0.422, "energy_above_hull_meV_per_atom": 0, "band_gap_eV": 0.0, "states_at_fermi_level_per_eV_per_atom": 0.45, "unenhanced_sommerfeld_coefficient_mJ_per_K2_per_mol_of_atoms": 1.06, "density_g_per_cm3": 8.24, "volume_Å3_per_atom": 15.41, "magnetic_order_without_4f_moments": "none", "dimensions_of_bonding": 3, "is_polar": false, "nearest_neighbours_Å": {"Cu–Al": 2.48, "Tm–Cu": 2.9}, "neighbours": {"Tm": "8 Cu (4 at 2.90 and 4 at 3.01 Å), 4 Al at 3.07 Å and 4 Tm at 3.64 Å [1 more Al at 3.49 Å]", "Cu1": "4 Al (1 at 2.56 and 3 at 2.65 Å), 6 Cu (3 at 2.64 and 3 at 2.96 Å) and 3 Tm at 2.90 Å", "Cu2": "3 Al at 2.48 Å, 6 Cu at 2.64 Å and 3 Tm at 3.01 Å [icosahedron]", "Al1": "8 Cu at 2.56 Å [cube]", "Al2": "8 Cu (4 at 2.48 and 4 at 2.65 Å) and 4 Tm at 3.07 Å [icosahedron]"}, "lowest_mixture_of_other_formulas": [{"formula": "Tm2Cu7Al3", "space_group": "P2/m", "share_of_atoms": 0.414, "formation_energy_eV_per_atom": -0.394, "structure_is_by_analogy": true}, {"formula": "TmCu4Al", "space_group": "Cmmm", "share_of_atoms": 0.345, "formation_energy_eV_per_atom": -0.342, "structure_is_by_analogy": true}, {"formula": "TmCuAl", "space_group": "P-62m", "share_of_atoms": 0.241, "formation_energy_eV_per_atom": -0.522, "structure_is_from": "the Materials Project"}], "energy_above_that_mixture_meV_per_atom": -15}, "structure": {"cell": {"a": 12.138}, "sites": [["Tm", "24e", 0.2878, 0, 0], ["Cu", "32f", 0.1218, 0.1218, 0.1218], ["Cu", "32f", 0.3269, 0.3269, 0.3269], ["Al", "4a", 0, 0, 0], ["Al", "24d", 0, 0.25, 0.25]], "relaxed_in": "r²SCAN", "before_relaxation": {"source": "a calculated one from the Materials Project", "space_group": "Fm-3m", "cell": {"a": 12.135}, "sites": [["Tm", "24e", 0.2878, 0, 0], ["Cu", "32f", 0.1218, 0.1218, 0.1218], ["Cu", "32f", 0.3268, 0.3268, 0.3268], ["Al", "4a", 0, 0, 0], ["Al", "24d", 0, 0.25, 0.25]]}}, "notes_on_the_results": {"notes": ["The formation energy is relative to hcp Tm (taken without spin, though weak 5d moments would lower that metal by about 25 meV per atom in r²SCAN with 4f frozen), fcc Cu and fcc Al.", "The relaxed crystal is itself among the listed phases, one from the Materials Project, and the Materials Project or the COD lists a sample in its space group.", "No lower state came from starting with parallel or opposed spins."]}, "run_times": {"relaxation_and_ground_state": ["The learned potential PET-OMat, first guess at the structure, which DFT may not use (29 atoms): 8 s on 4 vCPUs (Intel Xeon).", "Our DFT code, r²SCAN single point, 9 runs: from 16 s to 4.6 min (both of those: 29 atoms, 4×4×4 k-mesh, spin-polarised, light settings) on 4 vCPUs, summing to 9.9 min.", "Our DFT code, r²SCAN single point, 2 runs (58 atoms, 32 k-points, spin-polarised, light settings): 47 to 50 s each on 16 vCPUs (AMD EPYC).", "Our DFT code, r²SCAN relaxation (29 atoms, 5×5×5 k-mesh, 4 steps): 42 s on 4 vCPUs (Intel Xeon 6975P-C).", "Our DFT code, r²SCAN single point with band energies (29 atoms, 5×5×5 k-mesh, bands at 29 k-points): 3 s on one H100 GPU.", "Together these used 69 vCPU-minutes and 3 s of an H100."]}}